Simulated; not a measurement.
{"formula": "Pd2Cu3Au", "space_group": "P4/mmm", "property": "optical response and colour of a metal", "method": {"name": "r²SCAN", "program": "dft", "known_error": "In our tests on 21 metals, its reflectance near 633 nm missed the measured one by 4 percentage points in the median, but by 19 to 28 in copper, TiN and AuAl₂, and in an earlier test by 38 in VN."}, "notes": ["The spectrum is that of independent particles, without local fields or spin–orbit coupling. The free electrons' damping isn't calculated, but taken as 0.1 eV. The transitions between bands are smeared by 0.1 eV, and their lifetimes, which would smooth peaks and dips, are left out.", "A reflectance is a flat surface's at normal incidence, and the colour is that of its mirror reflection in daylight. They and ε are means over polarisations. The film is free-standing and has that mean ε, and the sunlight is AM1.5G. The sphere is far smaller than the wavelength, and a value for a range is a mean over photon energy.", "r²SCAN puts the filled d bands of Cu too high, so any transitions from them begin too low, in a true metal by some tenths of an eV.", "The lowest plasmon is taken as the first energy at which ε₁ rises through zero with an ε₂ under 2, or under 5 if that zero is sharp."], "caution": "The crystal's structure or ground state is in some doubt; see the notes after the results.", "values": {"unscreened_plasma_energy_of_free_electrons_eV": 5.89, "least_unscreened_plasma_energy_over_polarisations_eV": 5.83, "polarisation_of_plasmon_and_onset": "none, as they are those of the mean ε", "lowest_plasmon_eV": null, "interband_onset_eV": null, "reflectance_percent": {"450 nm": 55, "550 nm": 61, "633 nm": 65, "650 nm": 66}, "permittivity_at_633_nm": {"ε1": -10, "ε2": 16}, "interband_ε2": {"0.5 eV": 43, "0.75 eV": 38, "1 eV": 37, "1.25 eV": 31, "1.5 eV": 25, "2 eV": 15, "3 eV": 9.8, "5 eV": 5.1}, "plasmonic_quality_−ε1/ε2_at_633_nm": 0.63, "colour_CIELAB": {"L*": 83, "a*": 1, "b*": 6, "C*": 6}, "sunlight_absorbed_by_an_opaque_piece_percent": 32, "daylight_through_a_10_nm_film_percent": 29, "width_of_hyperbolic_range_eV": 0.0, "absorption_of_a_small_sphere_in_water_um2_per_um3": {"400 to 700 nm": 21, "700 to 1350 nm": 4.3}, "mean_interband_ε2_from_800_to_2500_nm": 34}, "structure": {"cell": {"a": 3.045, "c": 8.812}, "sites": [["Pd", "2g", 0, 0, 0.1637], ["Cu", "1c", 0.5, 0.5, 0], ["Cu", "2h", 0.5, 0.5, 0.3254], ["Au", "1b", 0, 0, 0.5]], "relaxed_in": "r²SCAN", "starting_structure": "a calculated one from the Alexandria database"}, "ground_state": {"method": "r²SCAN", "program": "dft", "energy_above_hull_meV_per_atom": 15, "magnetic_order": "none"}, "notes_on_the_results": {"notes": ["The free electrons' plasma energy is 5.89 eV (5.9 across c and 5.8 along c). The mean ε₁ first rises through zero at 6.67 eV, but with an ε₂ of 3.4 that is too damped to count as a plasmon. With such a loss a zero counts only if its width is under a fifth of its energy, and this one's width is more than that energy. The mean ε has no plasmon up to 24 eV.", "The mean ε₂ of the transitions between bands is already over 1 at 0.3 eV, the lowest energy that is looked at, so no onset is given.", "At 633 nm, depending on the polarisation, it reflects 63% across c and 69% along c, a contrast of 6 points.", "The absorption of a small sphere of it in water has no strong, clear peak between 0.5 and 5 eV, but rises to 85 μm² per μm³ by 5 eV. The sphere's plasmon needs ε₁ near −3.5 and a small ε₂.", "From 6.60 eV to 6.88 eV, ε₁ is negative for one polarisation and positive for another. But to count as hyperbolic it has to be larger in size than ε₂ in both, and no such range is 0.05 eV wide. Within that stretch it comes nearest at 6.80 eV, where ε is −0.07 + 3.4i across c and 0.09 + 3.1i along c.", "The remaining notes are on the crystal's structure and ground state.", "The crystal's relaxation moved far from the starting structure.", "Another structure of this formula, one from Alexandria in space group Cmmm, lies 8 meV per atom below the crystal."]}, "run_times": {"this_property": ["r²SCAN single point with independent-particle optics (6 atoms, 726 k-points, 363-point k-mesh for the optics, 94 bands, k·p interpolation between the k-points): 72 s on 4 vCPUs (AMD EPYC)."]}}